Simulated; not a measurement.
{"formula": "Cr", "space_group": "Im-3m", "property": "dilute substitutional solute", "of": {"solute": "Cu"}, "method": {"name": "r²SCAN supercell, relaxed in a fixed cell and corrected for its strain", "program": "dft", "known_error": "In pure non-magnetic metals, plain r²SCAN missed 22 measured heats of solution by 0.13 eV on average and up to 0.5, 32 changes of volume by 0.6 Å³ and up to 3.8, with transition metals' the worst, and 18 bindings with a vacancy by 0.07 eV and up to 0.2, and all three heats at saturation were 0.3 to 0.7 eV too high; no magnet was checked in this functional."}, "notes": ["One atom of Cu took the place of one of Cr in an antiferromagnetic supercell of 64 atoms that repeats every 10.3 Å, and the atoms were relaxed in the fixed cell.", "No site between the atoms was calculated. Each relaxation kept its starting symmetry, so a lower form with less would have been missed. Zero-point motion and the entropy of vibrations are left out.", "The remaining notes are on the crystal's structure and ground state.", "r²SCAN can give a metal moments that are too large, or that the real one lacks, and can choose the wrong order.", "r²SCAN's large moments on Cr made several metals' volumes over 5% too large in our tests."], "caution": "The crystal's structure or ground state is in some doubt; see the notes after the results.", "values": {"replaces": "Cr", "heat_of_solution_from_its_element_eV": 0.97, "heat_of_solution_at_saturation_eV": 0.97, "change_of_volume_Å3_per_solute_atom": 2.9, "solute_moment_μB": 0.3}, "structure": {"cell": {"a": 2.961}, "sites": [["Cr", "2a", 0, 0, 0]], "relaxed_in": "r²SCAN", "starting_structure": "a measured one from the Crystallography Open Database"}, "ground_state": {"method": "r²SCAN", "program": "dft", "energy_above_hull_meV_per_atom": 0, "magnetic_order": "antiferromagnetic"}, "notes_on_the_results": {"notes": ["Its heat of solution is 0.97 eV, counted from fcc Cu (space group Fm-3m). None of the compounds of Cu that were calculated would form first, so the heat at saturation is the same. The higher that is, the less dissolves.", "Relaxing moves the nearest atoms: 14 Cr by 0.01 Å outwards on average. By the cell's stress and the host's bulk modulus, each atom of Cu would swell the crystal by 2.9 Å³, or 22% of a mean atom's volume. The Cu has a moment of 0.28 μB. A real solute's may fluctuate or be screened, which this calculation can't show, and its size and heat depend on it.", "The remaining notes are on the crystal's structure and ground state.", "Its volume ends 8% larger than in the measured structure from which it began, which is beyond the usual error.", "Learned potentials relaxed some other structures of this formula and put them higher, and DFT didn't calculate them, so one may still be lower."]}, "run_times": {"this_property": ["Choice of a supercell: 4 s on 16 vCPUs (AMD EPYC).", "r²SCAN single point, 3 runs (2 atoms, 6,912 k-points, spin-polarised): 6 to 7 s each on 4 vCPUs (AMD EPYC), summing to 19 s.", "r²SCAN single point, 3 runs (64 atoms, spin-polarised): from 29 s (3×3×3 k-mesh) to 1.7 min (6×6×6 k-mesh) on 16 vCPUs, summing to 2.7 min.", "r²SCAN relaxation in a fixed cell, 2 runs (64 atoms, 3×3×3 k-mesh, spin-polarised): 39 s (4 steps) and 47 s (3 steps) on 16 vCPUs.", "Together these used 69 vCPU-minutes.", "Its runs, timed or not, include those on the perfect crystal, but not any shared ones behind its elements' energies and its competing phases."]}}